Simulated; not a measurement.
{"formula": "CeSi", "space_group": "Pnma", "property": "an error bar on a formation energy", "method": {"name": "BEEF-vdW's ensemble, starting from the crystal as relaxed in r²SCAN", "program": "VASP 6.6.1", "settings": {"compare": "elements"}, "run_in": "BEEF-vdW", "as_run": ["Energies in BEEF-vdW, by VASP. Each spread is one standard deviation over its ensemble of functionals, with the structures and densities held.", "The crystal was relaxed again in BEEF-vdW, from its ground state's magnetic order, and its volume fell by 2.3%."], "by_quantity": ["formation energy: BEEF-vdW, with its ensemble's spread"], "in_general": "The crystal, its elements and competing phases are relaxed in BEEF-vdW, which has an ensemble of variants (Wellendorff et al., 2012). All variants are GGAs with the same dispersion, so their spread misses shared errors. Of our 124 nonmagnetic compounds, 65% had a measured enthalpy within one spread. BEEF-vdW's formation enthalpies averaged 0.18 eV per atom too shallow for insulators, 0.12 for carbides, nitrides and borides, and about right for intermetallics. VASP gives the energies, their parts, forces and stresses, and ASE makes the ensemble's members from the parts. Our own scripts step the structures to their minima, take differences between phases, and work out the members' spread and shares."}, "notes": ["Energies in BEEF-vdW, by VASP. Each spread is one standard deviation over its ensemble of functionals, with the structures and densities held.", "It wasn't set against any competing phase.", "All the ensemble's functionals are GGAs, so its spread leaves out what a U or exact exchange would do to d or f electrons with moments. Our 124 test compounds had no moments."], "structure": {"cell": {"a": 8.281, "b": 3.962, "c": 5.962}, "sites": [["Ce", "4c", 0.1795, 0.25, 0.1147], ["Si", "4c", 0.0334, 0.25, 0.6149]], "relaxed_in": "r²SCAN", "starting_structure": "a measured one from the Crystallography Open Database"}, "values": {"formation_energy_in_BEEF-vdW_in_eV_per_atom": -0.668, "spread_of_the_formation_energy_over_BEEF-vdW's_ensemble_in_eV_per_atom": 0.131}, "notes_on_the_results": {"notes": ["The crystal was relaxed again in BEEF-vdW, from its ground state's magnetic order, and its volume fell by 2.3%.", "Formation energy: −0.668 eV per atom, with a spread of 0.131, from fcc Ce (space group Fm-3m) and Si (space group Fd-3m)."], "on_the_method": {"uncertainty_of_the_calculation": {"formation energy": "0.13 eV per atom"}}}, "run_times": {"this_calculation": ["VASP, BEEF-vdW single point, 2 runs (8 atoms, spin-polarised): 1.8 min (45 k-points, light settings) and 7.0 min (240 k-points) on 16 vCPUs (AMD EPYC).", "The learned potential PET-OMat, finite-difference Hessian to precondition DFT's relaxation (8 atoms): 8 s on 4 vCPUs (Intel Xeon).", "VASP, BEEF-vdW relaxation (8 atoms, 108 k-points, spin-polarised, 4 steps): 12 min on 16 vCPUs (AMD EPYC).", "VASP, BEEF-vdW single point with its error ensemble, 3 runs: from 17 s (1 atom, 16×16×16 k-mesh) to 7.7 min (8 atoms, 240 k-points, spin-polarised) on 16 vCPUs (AMD EPYC), summing to 8.3 min.", "Together these used 7.7 vCPU-hours."]}}